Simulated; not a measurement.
{"formula": "Y2ZnIn2", "space_group": "Amm2", "property": "magnetic ground state among collinear orders", "method": {"name": "r²SCAN", "program": "dft", "known_error": "On metals with no moment on V to Ni or in an f shell in our tests, it told rightly whether a magnet has a net moment or is an antiferromagnet in 4 of 7, gave moments to 7 of 18 that have no magnetic order, and made weak magnets' moments several times too large. Its competing phases and elements may have used any of our builds. Put on one zero, their energies agreed within 0.13 meV per atom in nine of ten, but about one magnetic run in fifty ended in another state."}, "notes": ["The moments are spins alone, and a site's is that within a sphere whose radius is about 0.4 of its atom's shortest bond.", "A label such as Y1 counts that element's sites, in the structure's order.", "The polarisation is averaged over about 0.1 eV."], "caution": "Some of these results are doubtful; see the notes after them.", "values": {"magnetic_order": "ferromagnetic", "kind_of_order_is_decided_in_this_method": false, "net_moment_μB_per_formula_unit": 0.53, "magnetisation_T": 0.051, "site_moments_μB": {"Y1": 0.11, "Y2": 0.14}, "spin_polarisation_at_fermi_level_percent": 17, "list_of_orders": [{"order": "parallel spins", "energy_meV_per_magnetic_atom": -1.2}, {"order": "no moments", "energy_meV_per_magnetic_atom": 0}]}, "structure": {"cell": {"a": 3.541, "b": 4.578, "c": 14.84}, "sites": [["Y", "2a", 0, 0, 0], ["Y", "2a", 0, 0, 0.2349], ["Zn", "2b", 0.5, 0, 0.4188], ["In", "2b", 0.5, 0, 0.6124], ["In", "2b", 0.5, 0, 0.8215]], "relaxed_in": "r²SCAN", "starting_structure": "a calculated one from the Alexandria database"}, "ground_state": {"method": "r²SCAN", "program": "dft", "energy_above_hull_meV_per_atom": 58}, "notes_on_the_results": {"notes": ["By their coarse meshes of k-points, the list's energies can be several meV off.", "The magnetic order is undecided, since a rougher run with opposed spins, which are slight within the atomic spheres, ended near or below parallel spins and wasn't followed up. The values are for the lowest of the other states. DFT often gives a metal weak moments that the real one lacks, so this one's may not be real.", "No state is clearly lower than this one, of those found from eight collinear starts. The list's distances and energies, per Y, are from rougher runs with fewer k-points, on the structure relaxed from parallel spins. With the two compared states relaxed and with the full k-points, the best other state lies 4.3 meV per Y higher. One rougher run, whose opposed spins are slight within the atomic spheres, ended 1.3 meV per Y below parallel spins, and isn't counted among the other states. So parallel spins may lead by less or not at all."]}}